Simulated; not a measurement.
{"formula": "Li2Sc2HfS6", "space_group": "C2/m", "property": "effective masses", "method": {"name": "r²SCAN without spin–orbit coupling or phonons, as the bare bands' conductivity masses, averaged over each edge's carriers at 300 K", "program": "The DFT code and BoltzTraP2 26.3.1", "known_error": "In our tests against HSE06 with spin–orbit coupling, r²SCAN's mean masses were 8% off for the electrons of 12 semiconductors and 13% off for the holes of nine, which were mostly too light."}, "notes": ["A carrier's mass is the harmonic mean over directions.", "The distance to the next band is the least at one k-point, among the states within 0.1 eV of the edge.", "Coordinates of k are in the reciprocal axes of the conventional cell.", "The remaining notes are on the crystal's structure and ground state.", "The gap in r²SCAN is typically 20 to 30% too narrow, by our tests."], "structure": {"cell": {"a": 6.391, "b": 11.019, "c": 6.48, "beta": 109.06}, "sites": [["Li", "4g", 0, 0.167, 0], ["Sc", "4h", 0, 0.3339, 0.5], ["Hf", "2c", 0, 0, 0.5], ["S", "4i", 0.248, 0, 0.2642], ["S", "8j", 0.2407, 0.166, 0.7356]], "relaxed_in": "r²SCAN", "starting_structure": "a calculated one from the Alexandria database"}, "values": {"electron_mass_mₑ": 0.61, "electron_masses_by_direction_mₑ": {"at 3° from a": 0.51, "along b": 0.54, "at 3° from the normal to the ab plane": 0.9}, "electron_density_of_states_mass_mₑ": 1.6, "effective_density_of_conduction_states_at_300_K_per_cm3": 5.1e+19, "conduction_bottom_at": "zone-boundary point k = (0.5, 0.5, −0.5)", "distance_to_the_next_conduction_band_eV": 0.35, "hole_mass_mₑ": 0.71, "hole_masses_by_direction_mₑ": {"along b": 0.53, "along a": 0.56, "normal to the ab plane": 1.7}, "hole_density_of_states_mass_mₑ": 1.7, "effective_density_of_valence_states_at_300_K_per_cm3": 5.3e+19, "valence_top_at": "Γ", "distance_to_the_next_valence_band_eV": 0.0}, "ground_state": {"method": "r²SCAN", "program": "dft", "energy_above_hull_meV_per_atom": 8, "magnetic_order": "none"}, "run_times": {"this_property": ["r²SCAN single point with band energies (11 atoms, 36 k-points, bands at 84 k-points): 12 s on 4 vCPUs (AMD EPYC).", "r²SCAN single point with band energies, 4 runs (11 atoms, 36 k-points): from 5 s (bands at 297 k-points) to 11 s (bands at 320 k-points) on 16 vCPUs, summing to 32 s.", "BoltzTraP2, band interpolation and Boltzmann transport (11 atoms, 6 bands, 603 irreducible k-points): 9 s on 4 vCPUs (Intel Xeon).", "Together these used 9.9 vCPU-minutes."]}}